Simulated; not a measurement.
{"formula": "La4Ni3O10", "space_group": "Cmce", "property": "relaxed structure and ground state", "method": {"name": "r²SCAN+U (U = 2.4 eV on Ni)", "program": "dft", "in_general": "The crystal is relaxed with density functional theory in a plane-wave PAW code, using r²SCAN+U, with spin. That is r²SCAN, a meta-GGA functional, with Dudarev's U of 1.4 eV on Ti, 1 eV on V, 1 eV on Cr, 1.7 eV on Mn, 2.5 eV on Fe, 2.3 eV on Co, 2.4 eV on Ni, 2.7 eV on Mo and 3 eV on W. DFT starts from a learned potential's guess (PET-MAD or PET-OMat) where that lies near the starting structure, and from the starting structure too where the guess goes far. A few collinear magnetic orders are tried wherever a moment survives, and the relaxation keeps the starting symmetry unless such an order, or an order of the orbitals, lowers it. All this is at 0 K, for perfectly ordered crystals, without zero-point energy, spin–orbit coupling or long-range dispersion forces. Each U acts on the metal's d orbitals, made orthogonal to its neighbours' orbitals. Shinagawa et al. fitted the values to oxides' enthalpies and cathodes' voltages (2026, arXiv:2611.35542), and we refitted V's and Fe's to measured enthalpies, since theirs act on other orbitals and are too strong on these. With a U the d electrons can settle in several states. So where a magnetic ion's electrons have a choice of orbitals, or a magnet has little or no gap, the DFT code searches for the lowest state within the cell. Where its orbitals have less symmetry than the crystal, the atoms are free to follow. Bonding puts some charge into orbitals that are formally empty, most often under 0.4 of an electron for each orbital and spin, but up to about 0.75 in those that point at the anions around trivalent or tetravalent Mn or Ni. So a d shell's printed occupations add up to more than its ion's count, by about 0.3 for a divalent ion in an oxide, 1 for a trivalent one, 2 for a tetravalent one, and 2 to 4.5 where it is formally empty.", "caveats": ["The reference energies of O₂, F₂, Cl₂ and each metal with a U, and most values of U, were fitted to measured formation enthalpies, which may have included this crystal's."]}, "caution": "Some of these results are doubtful; see the notes after them.", "structure": {"cell": {"a": 5.423, "b": 27.914, "c": 5.519}, "sites": [["La", "8f", 0, 0.0678, 0.4983], ["La", "8f", 0, 0.1989, 0.4891], ["Ni", "4a", 0, 0, 0], ["Ni", "8f", 0, 0.1388, 0.9979], ["O", "8e", 0.25, 0.0101, 0.25], ["O", "8e", 0.25, 0.1323, 0.25], ["O", "8e", 0.25, 0.3533, 0.25], ["O", "8f", 0, 0.0675, 0.9359], ["O", "8f", 0, 0.2165, 0.0443]], "relaxed_in": "r²SCAN+U (U = 2.4 eV on Ni)", "starting_structure": "a measured one from the Crystallography Open Database", "before_relaxation": {"space_group": "Cmce", "cell": {"a": 5.413, "b": 27.96, "c": 5.462}, "sites": [["La", "8f", 0, 0.0674, 0.4985], ["La", "8f", 0, 0.1997, 0.4908], ["Ni", "4a", 0, 0, 0], ["Ni", "8f", 0, 0.138, 0.9963], ["O", "8e", 0.25, 0.0057, 0.25], ["O", "8e", 0.25, 0.1338, 0.25], ["O", "8e", 0.25, 0.3549, 0.25], ["O", "8f", 0, 0.0689, 0.9553], ["O", "8f", 0, 0.2147, 0.0301]]}}, "values": {"volume_Å3_per_atom": 12.29, "density_g_per_cm3": 7.09, "formation_energy_eV_per_atom": -2.717, "band_gap_eV": 0.0, "magnetic_order": "ferromagnetic", "net_spin_moment_μB_per_formula_unit": 4.0, "largest_atomic_spin_moment_μB": 1.42}, "measured": ["Measured at an unlisted temperature: a = 5.413 Å, b = 27.960 Å and c = 5.462 Å (Ling et al., Journal of Solid State Chemistry 152, 517, 2000; COD 1521522). The relaxed volume is 1.1% larger. In the measured cell, the relaxed fractional coordinates put every atom within 0.13 Å of its measured place."], "notes_on_the_results": {"notes": ["Relaxed La₄Ni₃O₁₀: space group Cmce, 34 atoms in the primitive cell, 12.29 Å³ per atom, 7.09 g/cm³", "Neighbours: La1 has 11 O at 2.41 to 2.94 Å [1 more O at 3.10 Å]. La2 has 9 O (8 at 2.38 to 2.76 and 1 at 3.10 Å). Ni1 has 6 O (2 at 1.92 and 4 at 1.95 Å) [NiO₆ octahedron]. Ni2 has 6 O at 1.94 to 2.18 Å [NiO₆ octahedron, uneven bonds]. O1 and O3 have 2 Ni at 1.94 to 1.95 Å (163 to 167° apart) and 4 La (2 at 2.46 to 2.51 and 2 at 2.91 to 2.94 Å). O2 has 2 Ni at 1.95 Å (169° apart) and 4 La (2 at 2.64 and 2 at 2.65 Å). O4 has 2 Ni at 1.92 and 2.02 Å (160° apart) and 3 La (1 at 2.41 and 2 at 2.74 Å). O5 has 1 Ni at 2.18 Å and 5 La (4 at 2.38 to 2.76 and 1 at 3.10 Å). The shortest La–Ni distance is 3.19 Å, La–La 3.66 Å and Ni–Ni 3.85 Å.", "DFT ends in this structure both from the starting structure and from a learned potential's guess.", "Formation energy: −2.717 eV per atom, from double hcp La (space group P6_3/mmc), Ni's fitted energy and O₂'s fitted energy.", "Magnetism: undecided, since the lowest states are too close to rank with confidence. One has opposed spins and no net moment, and the results here are for another, which is ferromagnetic, with a net moment of 4.00 μB per formula unit (μ₀M = 0.223 T). The pairs that O bridges at over 140° are Ni–O–Ni at 3.85 Å (167°) and 3.88 Å (160 to 169°). The moments within atomic spheres, whose radii are about 0.4 of each atom's shortest bond and so grow with it, are Ni1 1.16, Ni2 1.42, O1 −0.05, O4 −0.04, O5 0.04 μB.", "This is the lowest state found from 24 collinear starts. On the structure relaxed from parallel spins, rougher runs with fewer k-points give the states these energies in meV per Ni, by the share of pairs that are opposed: parallel, 0; none of Ni2–Ni2 at 3.85 Å, none of Ni1–Ni1 at 3.87 Å, none of Ni1–Ni2 at 3.88 Å and all of Ni2–Ni2 at 6.77 Å, +0.1; none of Ni2–Ni2 at 3.85 Å, none of Ni1–Ni1 at 3.87 Å, half of Ni1–Ni2 at 3.88 Å and all of Ni2–Ni2 at 6.77 Å, +21; all of Ni2–Ni2 at 3.85 Å, all of Ni1–Ni1 at 3.87 Å, all of Ni1–Ni2 at 3.88 Å and none of Ni2–Ni2 at 6.77 Å (0.4 to 1.4 μB on Ni), +249. With the full k-points, and relaxed only where that promised a gain, the best other state lies within 0.1 meV per Ni of it. The list leaves out further states, from +54 up.", "Occupations of the d shells' natural orbitals, out of 1 for each spin, with U = 2.4 eV on Ni: Ni1, majority 1.00 × 3, 0.88, 0.80 and minority 1.00, 0.99 × 2, 0.26, 0.23; Ni2, majority 1.00, 0.99 × 2, 0.96, 0.88 and minority 0.99 × 3, 0.21, 0.18.", "These electrons may settle in several states, and this is the lowest that a search found in this cell.", "Band gap (r²SCAN+U): none, so it is a metal. The density of states at the Fermi level, averaged over about 0.1 eV, is 0.11 per eV per atom. Its spin polarisation is 100%, in favour of the majority spin. It is a half-metal: the minority spin has a gap of 2.67 eV, with the Fermi level 1.00 eV above the gap's lower edge."]}, "run_times": {"this_calculation": ["The learned potential PET-OMat, first guess at the structure, which DFT may not use (34 atoms): 14 s on 4 vCPUs (AMD EPYC).", "r²SCAN+U single point, 17 runs (34 atoms): from 19 s (60 k-points, light settings) to 62 s (20 k-points, spin-polarised) on 4 vCPUs (AMD EPYC), summing to 12 min.", "r²SCAN+U single point, 36 runs (spin-polarised): from 14 s (34 atoms, 36 k-points) to 3.3 min (34 atoms, 243 k-points) on 16 vCPUs, summing to 32 min.", "r²SCAN+U search for the lowest filling of the orbitals, 4 runs (34 atoms, 9 k-points, spin-polarised, light settings): 34 s to 3.0 min each on 4 vCPUs (AMD EPYC), summing to 9.1 min.", "r²SCAN+U single point, 2 runs (34 atoms, 20 k-points, spin-polarised): 1.9 to 2.0 min each on 4 vCPUs (AMD EPYC).", "r²SCAN+U relaxation, 6 runs (34 atoms, spin-polarised): from 36 s (40 k-points, 5 steps) to 6.3 min (100 k-points, 14 steps) on 16 vCPUs, summing to 18 min.", "r²SCAN+U single point with band energies, 2 runs (34 atoms, 240 k-points, spin-polarised): 56 s (bands at 8 k-points) and 1.8 min (bands at 96 k-points) on 16 vCPUs (AMD EPYC).", "Together these used 16 vCPU-hours."]}}